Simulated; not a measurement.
{"formula": "Ag2MnGaSe4", "space_group": "I-4", "property": "relaxed structure and formation energy", "method": {"name": "r²SCAN+rVV10", "program": "dft", "known_error": "On compounds with a large volume per atom in our tests, it missed measured formation enthalpies by 0.06 eV per atom and volumes by 1.7% on average. Its competing phases and elements may have used any of our builds. Put on one zero, their energies agreed within 0.13 meV per atom in nine of ten, but about one magnetic run in fifty ended in another state."}, "notes": ["A learned potential took the relaxation's first steps, and DFT finished it. No distortion of lower symmetry was looked for, except any that an order of spins or orbitals brings, so the crystal may be unstable against one.", "The hull is built from a list of measured and predicted phases of these elements, in the same method. Most of those were relaxed by a learned potential and then loosely by DFT, which in a few left the potential's cell as it was.", "In our tests the cohesive energies of 22 transition metals missed by 0.4 eV per atom on average, and a compound carries its elements' errors in proportion.", "The states at the Fermi level are averaged over about 0.1 eV.", "A label such as Ag1 counts that element's sites, in the structure's order.", "Our list of phases has no other structure of this formula, so none was compared.", "Without a U, r²SCAN+rVV10 can turn an insulating sulfide or selenide with moments into a metal, as r²SCAN did GaV₄S₈ in our tests, though most such metals had no gap in HSE06 either.", "r²SCAN+rVV10 can give a metal moments that are too large, or that the real one lacks, and can choose the wrong order."], "caution": "Some of these results are doubtful; see the notes after them.", "values": {"formation_energy_eV_per_atom": -0.472, "energy_above_hull_meV_per_atom": 54, "cohesive_energy_eV_per_atom": 3.43, "band_gap_eV": 0.0, "states_at_fermi_level_per_eV_per_atom": 0.4, "unenhanced_sommerfeld_coefficient_mJ_per_K2_per_mol_of_atoms": 0.95, "density_g_per_cm3": 5.54, "volume_Å3_per_atom": 24.58, "magnetic_order": "ferromagnetic", "kind_of_order_is_decided_in_this_method": true, "net_moment_μB_per_formula_unit": 4.0, "dimensions_of_bonding": 3, "is_polar": false, "nearest_neighbours_Å": {"Ga–Se": 2.41, "Mn–Se": 2.46, "Ag–Se": 2.6}, "neighbours": {"Ag1": "4 Se at 2.60 Å [AgSe₄ tetrahedron]", "Ag2": "4 Se at 2.61 Å [AgSe₄ tetrahedron, angles 106 to 116°]", "Mn": "4 Se at 2.46 Å [MnSe₄ tetrahedron]", "Ga": "4 Se at 2.41 Å [GaSe₄ tetrahedron]", "Se": "1 Ga at 2.41 Å, 1 Mn at 2.46 Å and 2 Ag at 2.60 and 2.61 Å"}, "lowest_mixture_of_other_formulas": [{"formula": "AgGaSe2", "space_group": "I-42d", "share_of_atoms": 0.438, "formation_energy_eV_per_atom": -0.515, "structure_is_from": "the Materials Project"}, {"formula": "Ag9GaSe6", "space_group": "P2_13", "share_of_atoms": 0.25, "formation_energy_eV_per_atom": -0.222, "structure_is_from": "the Materials Project"}, {"formula": "MnSe2", "space_group": "P-3m1", "share_of_atoms": 0.188, "formation_energy_eV_per_atom": -0.685, "structure_is_by_analogy": true}, {"formula": "MnSe", "space_group": "P6_3/mmc", "share_of_atoms": 0.125, "formation_energy_eV_per_atom": -0.93, "structure_is_from": "the Materials Project"}], "energy_above_that_mixture_meV_per_atom": 54}, "structure": {"cell": {"a": 5.905, "c": 11.278}, "sites": [["Ag", "2a", 0, 0, 0], ["Ag", "2c", 0, 0.5, 0.25], ["Mn", "2b", 0, 0, 0.5], ["Ga", "2d", 0, 0.5, 0.75], ["Se", "8g", 0.2247, 0.2548, 0.6268]], "relaxed_in": "r²SCAN+rVV10", "before_relaxation": {"source": "a calculated one from the Alexandria database", "space_group": "I-4", "cell": {"a": 5.958, "c": 11.469}, "sites": [["Ag", "2a", 0, 0, 0], ["Ag", "2c", 0, 0.5, 0.25], ["Mn", "2b", 0, 0, 0.5], ["Ga", "2d", 0, 0.5, 0.75], ["Se", "8g", 0.2224, 0.2511, 0.6251]]}}, "notes_on_the_results": {"notes": ["Through its 4 Se, each Ag shares corners with 4 Ag (Ag–Se–Ag 103°), 4 Mn and 4 Ga. Through its 4 Se, Mn shares corners with 8 Ag and 4 Ga. Through its 4 Se, Ga shares corners with 8 Ag and 4 Mn.", "The formation energy is relative to fcc Ag, antiferromagnetic δ-Mn (lower in r²SCAN+rVV10 than its usual form), α-Ga and trigonal Se.", "The MnSe₂ in the mixture lies 50 meV per atom below a measured form, which is in space group Pa-3 (COD 1010097).", "The Mn ions lie on a symmetry axis and, by a rough count from the net moment, may have their d level partly filled. Uniform strains that split it led to no clearly lower state, but no run started from a Jahn–Teller distortion that alternates from ion to ion. So r²SCAN+rVV10 could have missed a gap that needs such a distortion, or an order of the orbitals or charges."]}, "run_times": {"relaxation_and_ground_state": ["The learned potential PET-OMat, first guess at the structure, which DFT may not use (8 atoms): 7 s on 4 vCPUs (Intel Xeon).", "r²SCAN+rVV10 single point, 5 runs (8 atoms, spin-polarised): from 17 s to 27 s (both of those: 75 k-points, light settings) on 4 vCPUs (AMD EPYC), summing to 1.8 min.", "r²SCAN+rVV10 single point, 8 runs (spin-polarised): from 11 s (8 atoms, 6×6×6 k-mesh, light settings) to 2.6 min (32 atoms, 128 k-points, light settings) on 16 vCPUs (AMD EPYC), summing to 6.1 min.", "r²SCAN+rVV10 relaxation, 2 runs (spin-polarised): 31 s (8 atoms, 200 k-points, 5 steps) and 77 s (16 atoms, 128 k-points, 4 steps) on 16 vCPUs (AMD EPYC).", "r²SCAN+rVV10 single point with band energies, 2 runs (8 atoms, 432 k-points, spin-polarised): 19 s (bands at 16 k-points) and 43 s (bands at 150 k-points) on 16 vCPUs (AMD EPYC).", "Together these used 2.5 vCPU-hours."]}}